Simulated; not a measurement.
{"formula": "NbPdAuZn", "space_group": "P4mm", "property": "relaxed structure and formation energy", "method": {"name": "r²SCAN", "program": "our DFT code", "known_error": "On alloys and other crystals with few anions or none in our tests, it missed measured formation enthalpies by 0.05 eV per atom and volumes by 1.5% on average. Its competing phases and elements may have used any of our builds. Put on one zero, their energies agreed within 0.13 meV per atom in nine of ten, but about one magnetic run in fifty ended in another state."}, "notes": ["A learned potential took the relaxation's first steps, and DFT finished it. No distortion of lower symmetry was looked for, except any that an order of spins or orbitals brings, so the crystal may be unstable against one.", "The values with spin–orbit coupling rest on a further run, with no atom moved. All the others leave it out. In our tests on six compounds, our DFT code and VASP differed by 0.01 eV per atom on average in the coupling's effect on the formation energy.", "The hull is built from a list of measured and predicted phases of these elements, in the same method. Most of those were relaxed by a learned potential and then loosely by DFT, which in a few left the potential's cell as it was.", "In our tests the cohesive energies of 22 transition metals missed by 0.4 eV per atom on average, and a compound carries its elements' errors in proportion.", "The states at the Fermi level are averaged over about 0.1 eV.", "The formation energy is relative to bcc Nb, fcc Pd (ferromagnetic in r²SCAN, unlike the real metal; the moments lower that metal by about 10 meV per Pd atom), fcc Au and hcp Zn.", "Our list of phases has no other structure of this formula, so none was compared."], "values": {"formation_energy_eV_per_atom": -0.323, "energy_above_hull_meV_per_atom": 67, "cohesive_energy_eV_per_atom": 4.18, "band_gap_eV": 0.0, "states_at_fermi_level_per_eV_per_atom": 0.48, "unenhanced_sommerfeld_coefficient_mJ_per_K2_per_mol_of_atoms": 1.14, "density_g_per_cm3": 12.19, "volume_Å3_per_atom": 15.72, "magnetic_order": "none", "formation_energy_with_spin_orbit_eV_per_atom": -0.334, "band_gap_with_spin_orbit_eV": 0.0, "states_at_fermi_level_with_spin_orbit_per_eV_per_atom": 0.48, "dimensions_of_bonding": 3, "is_polar": true, "nearest_neighbours_Å": {"Pd–Zn": 2.63, "Au–Zn": 2.76, "Nb–Pd": 2.84}, "neighbours": {"Nb": "4 Pd at 2.84 Å, 4 Nb at 2.87 Å and 4 Au at 2.92 Å [cuboctahedron]", "Pd": "4 Zn at 2.63 Å, 4 Nb at 2.84 Å and 4 Pd at 2.87 Å [cuboctahedron]", "Au": "4 Zn at 2.76 Å, 4 Au at 2.87 Å and 4 Nb at 2.92 Å [cuboctahedron]", "Zn": "4 Pd at 2.63 Å, 4 Au at 2.76 Å and 4 Zn at 2.87 Å [cuboctahedron]"}, "shortest_distances_of_other_pairs_Å": {"Pd–Au": 3.56, "Nb–Zn": 3.67}, "lowest_mixture_of_other_formulas": [{"formula": "PdZn", "space_group": "P4/mmm", "share_of_atoms": 0.5, "formation_energy_eV_per_atom": -0.596, "structure_is_from": "the Materials Project"}, {"formula": "Nb3Au2", "space_group": "I4/mmm", "share_of_atoms": 0.312, "formation_energy_eV_per_atom": -0.193, "structure_is_from": "the Materials Project"}, {"formula": "NbAu2", "space_group": "P6/mmm", "share_of_atoms": 0.188, "formation_energy_eV_per_atom": -0.168, "structure_is_from": "the Materials Project"}], "energy_above_that_mixture_meV_per_atom": 67}, "structure": {"cell": {"a": 2.867, "c": 7.654}, "sites": [["Nb", "1a", 0, 0, 0], ["Pd", "1b", 0.5, 0.5, 0.2598], ["Au", "1b", 0.5, 0.5, 0.7246], ["Zn", "1a", 0, 0, 0.4794]], "relaxed_in": "r²SCAN", "before_relaxation": {"source": "a calculated one from the Alexandria database", "space_group": "P4mm", "cell": {"a": 2.903, "c": 7.697}, "sites": [["Nb", "1a", 0, 0, 0], ["Pd", "1b", 0.5, 0.5, 0.2563], ["Au", "1b", 0.5, 0.5, 0.7275], ["Zn", "1a", 0, 0, 0.4801]]}}, "notes_on_the_results": {"notes": ["No lower state came from starting with parallel or opposed spins."]}, "run_times": {"relaxation_and_ground_state": ["The learned potential PET-MAD, first guess at the structure, which DFT may not use (4 atoms): 13 s on 4 vCPUs (AMD EPYC).", "Our DFT code, r²SCAN single point, 10 runs: from 5 s (4 atoms, 486 k-points, light settings) to 22 s (8 atoms, 288 k-points, spin-polarised, light settings) on 4 vCPUs (AMD EPYC), summing to 1.7 min.", "Our DFT code, r²SCAN relaxation (4 atoms, 588 k-points, 5 steps): 12 s on 4 vCPUs (AMD EPYC).", "Our DFT code, r²SCAN relaxation (4 atoms, 3,072 k-points, 6 steps): 13 s on 16 vCPUs (AMD EPYC).", "Our DFT code, r²SCAN single point with band energies (4 atoms, 726 k-points, bands at 288 k-points): 14 s on 4 vCPUs (AMD EPYC).", "Our DFT code, r²SCAN single point with density of states (4 atoms, 2,250 k-points): 22 s on 4 vCPUs (AMD EPYC).", "Our DFT code, r²SCAN+SOC single point with density of states (4 atoms, 2,250 k-points): 21 s on 16 vCPUs (AMD EPYC).", "Together these used 20 vCPU-minutes."]}}